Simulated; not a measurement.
{"formula": "BaNd2Ti3O10", "space_group": "P2_1/m", "property": "the electronic and static permittivities, Born charges and optical vibrations at Γ", "method": {"name": "the dielectric response, starting from the crystal as relaxed in r²SCAN+D4", "program": "our DFT code", "run_in": "r²SCAN+D4", "as_run": ["Our DFT code calculated the response to a field by perturbation theory in r²SCAN, and the vibrations at Γ from displacements in r²SCAN+D4, for the relaxed crystal."], "by_quantity": ["birefringence: r²SCAN, of the electrons alone, at long wavelengths; in size", "electronic permittivity: r²SCAN", "refractive index: r²SCAN, of the electrons alone, at long wavelengths"], "in_general": "Perturbation theory gives the electronic permittivity and, except in most magnets, the Born charges. Where it can't take the ground state's functional, another stands in. Harmonic vibrations give the ions' part. Against measurements, r²SCAN's electronic permittivity was typically 5% off (HSE06's 2%), at worst 31% high or 66% low, and the top frequency 3%. Across 120 crystals, r²SCAN's static permittivity was typically 4% off below 20, and 21% above. Our DFT code gives the electrons' response and force constants. A repeat uses VASP. Our own scripts take slopes where runs give only forces or Berry phases, impose symmetry and sum rules, find the modes, and apply Gonze and Lee's formulas.", "caveats": ["Our PAW files hold the 4f electrons of Nd in the core, as those of a trivalent ion, so its 4f moments and levels are left out unless a method treats that shell by name."]}, "notes": ["Our DFT code calculated the response to a field by perturbation theory in r²SCAN, and the vibrations at Γ from displacements in r²SCAN+D4, for the relaxed crystal."], "structure": {"cell": {"a": 7.678, "b": 7.606, "c": 14.433, "beta": 97.59}, "sites": [["Ba", "2e", 0.1361, 0.25, 0.5177], ["Ba", "2e", 0.6321, 0.25, 0.5472], ["Nd", "2e", 0.2286, 0.25, 0.8482], ["Nd", "2e", 0.2933, 0.25, 0.1472], ["Nd", "2e", 0.7109, 0.25, 0.8451], ["Nd", "2e", 0.8022, 0.25, 0.1477], ["Ti", "2a", 0, 0, 0], ["Ti", "2b", 0.5, 0, 0], ["Ti", "4f", 0.0706, 0.5001, 0.2914], ["Ti", "4f", 0.4235, 0.5043, 0.7059], ["O", "2e", 0.0789, 0.25, 0.2852], ["O", "2e", 0.4162, 0.25, 0.7214], ["O", "2e", 0.5602, 0.25, 0.2516], ["O", "2e", 0.5534, 0.25, 1.0256], ["O", "2e", 0.9331, 0.25, 0.9814], ["O", "2e", 0.9476, 0.25, 0.7526], ["O", "4f", 0.0489, 0.0428, 0.1316], ["O", "4f", 0.0896, 0.5401, 0.4119], ["O", "4f", 0.1865, 0.5077, 0.746], ["O", "4f", 0.247, 0.0574, 0.9896], ["O", "4f", 0.3184, 0.5119, 0.271], ["O", "4f", 0.3856, -0.004, 0.5839], ["O", "4f", 0.4887, 0.4628, 0.8689]], "relaxed_in": "r²SCAN+D4", "starting_structure": "a calculated one from the Materials Project"}, "values": {"electronic_permittivity": "4.9 (in r²SCAN)", "static_permittivity": 74.3, "refractive_index": "2.213 (in r²SCAN)", "birefringence": "0.087 (in r²SCAN)", "lowest_optical_vibration_at_Γ_in_cm⁻¹": 40, "highest_vibration_at_Γ_without_the_longitudinal_shift_in_cm⁻¹": 882, "highest_vibration_at_Γ_with_the_longitudinal_shift_in_cm⁻¹": 885}, "notes_on_the_results": {"notes": ["Electronic permittivity ε∞, with the ions held: 5.05 along b, and from 4.67 to 4.97 in the plane of a and c, with a mean of 4.90. Well below the gap and above the vibrations, the mean gives a refractive index of 2.213, and the birefringence is 0.087.", "Born charges in e, as means over directions, with their range over an element's sites: Ba +2.99, Nd +3.88 to +3.96, Ti +5.32 to +5.96, O −2.94 to −2.40.", "Static permittivity, with the ions free and the cell held: 77.6 along b, and from 30.4 to 115 in the plane of a and c, with a mean of 74.3. Of the 69.4 that the ions add to the mean, 8.54 comes from the vibration at 59 cm⁻¹ (kinetic energy 39% Nd, 35% Ba and 16% Ti) and 8.10 from that at 96 cm⁻¹ (46% Nd, 22% Ti, 17% Ba and 15% O). The lowest vibration that adds 0.1 or more is at 49 cm⁻¹ (60% Ba, 24% Nd and 11% O), and adds 5.36. The polar vibrations' mean frequency, weighted by what each adds and taken over inverse squares, is 87 cm⁻¹.", "Optical vibrations at Γ, without the longitudinal shift, run from 40 to 882 cm⁻¹, and number 189. The lowest one's kinetic energy is 62% Nd and 27% O, and the highest one's 74% O and 26% Ti. With the field that a long polar wave brings, the highest frequency in any direction is 885 cm⁻¹."]}, "run_times": {"this_calculation": ["Our DFT code, r²SCAN+D4 finite-difference Γ-point phonons with their ground state (64 atoms, 24 k-points): 77 min on 16 vCPUs (AMD EPYC).", "Our DFT code, r²SCAN DFPT permittivity and Born charges with their ground state (64 atoms, 24 k-points, 96-point k-mesh for the field's response in a reduced basis): 21 min on 16 vCPUs (AMD EPYC).", "Together these used 26 vCPU-hours."]}}